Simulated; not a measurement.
{"formula": "Tl3HoSb2S6", "space_group": "C2/m", "property": "Bader charges", "method": {"name": "r²SCAN+rVV10, with Bader's analysis of the density", "program": "our DFT code", "known_error": "In our tests on ten compounds of lanthanides with 4f in the core, our DFT code's charge on the lanthanide was 0.03 to 0.08 e higher than VASP's, and no other element's differed by more."}, "notes": ["A Bader charge is not an oxidation state: in a salt it's usually smaller, and in an alloy it also counts how the atoms share the space.", "Our own script averages the atoms' charges, and gives any maximum of the density on a bond between two like atoms of a non-metal or metalloid to those atoms.", "The values leave out spin–orbit coupling.", "The remaining notes are on the crystal's structure and ground state.", "Ho is calculated as trivalent, with its 4f electrons held in the core, so their moment and levels are left out. Its PAW file is pslibrary's, regenerated with an added f projector that was set by agreement with VASP.", "Without spin–orbit coupling, a narrow gap in r²SCAN+rVV10 of a compound of Sb, Te, Hg or Tl can be too wide as well as too narrow.", "With spin–orbit coupling a gap in r²SCAN+rVV10 is usually too narrow, so it needn't be nearer the real one than the gap without.", "The ground state's values with spin–orbit coupling are our DFT code's without it, plus the changes that VASP finds in r²SCAN, since our DFT code can't add it with our PAW files that hold 4f electrons in the core."], "caution": "The crystal's structure or ground state is in some doubt; see the notes after the results.", "structure": {"cell": {"a": 6.92, "b": 11.99, "c": 7.72, "beta": 107.37}, "sites": [["Tl", "2a", 0, 0, 0], ["Tl", "4g", 0, 0.3341, 0], ["Ho", "2d", 0, 0.5, 0.5], ["Sb", "4h", 0, 0.1666, 0.5], ["S", "4i", 0.2363, 0, 0.7016], ["S", "8j", 0.2326, 0.3348, 0.7028]], "relaxed_in": "r²SCAN+rVV10", "starting_structure": "a calculated one from the Alexandria database"}, "values": {"mean_charges_e": {"Tl": 0.6, "Ho": 1.93, "Sb": 1.3, "S": -1.05}, "mean_basin_volumes_Å3": {"Tl": 29.1, "Ho": 15.4, "Sb": 20.0, "S": 27.2}}, "ground_state": {"method": "r²SCAN+rVV10", "program": "our DFT code", "energy_above_hull_meV_per_atom": 26, "magnetic_order_without_4f_moments": "none"}, "notes_on_the_results": {"notes": ["The remaining notes are on the crystal's structure and ground state.", "The ground state's band edges weren't searched for again with spin–orbit coupling, so its gap with that may be too wide."]}, "run_times": {"this_property": ["Our DFT code, r²SCAN+rVV10 single point with Bader charges (12 atoms, 160 k-points): 28 s on 16 vCPUs (Intel Xeon)."]}}